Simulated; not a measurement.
{"formula": "CsGeICl2", "space_group": "Cm", "property": "spin–orbit splittings at the band edges", "method": {"name": "r²SCAN with spin–orbit coupling", "program": "dft", "known_error": "In our tests on 11 semiconductors with no atom heavier than tellurium, r²SCAN's split-off energies were typically 5% under the measured ones (in Carrier and Wei, arXiv:cond-mat/0403409), while its gaps are usually too narrow, and its spin splittings have had only one test against measurement (Sakano et al., arXiv:1205.3005)."}, "notes": ["The bands, and so the gap, were made self-consistent with spin–orbit coupling, with no atom moved.", "Coordinates of k are in the reciprocal axes of the conventional cell."], "caution": "The crystal's structure or ground state is in some doubt; see the notes after the results.", "values": {"r²SCAN_gap_without_the_coupling_eV": 1.06, "r²SCAN_gap_with_the_coupling_eV": 1.02, "valence_top_at": "zone-boundary point k = (1, 0, −0.5)", "conduction_bottom_at": "zone-boundary point k = (1, 0, −0.5)", "valence_spin_splitting_meV": 0, "valence_spin_splitting_coefficient_α_eV_Å": 0.26, "conduction_spin_splitting_meV": 0, "conduction_spin_splitting_coefficient_α_eV_Å": "under 0.05"}, "structure": {"cell": {"a": 7.78, "b": 7.741, "c": 5.888, "beta": 90.72}, "sites": [["Cs", "2a", 0, 0, 0], ["Ge", "2a", 0.4579, 0, 0.5459], ["I", "2a", 0.5026, 0, 0.0504], ["Cl", "4b", 0.2549, 0.2238, 0.5463]], "relaxed_in": "r²SCAN+rVV10", "starting_structure": "a calculated one, made by putting other elements into a structure from the Materials Project or the Crystallography Open Database and relaxing it with the learned potential PET-OMat"}, "ground_state": {"method": "r²SCAN+rVV10", "program": "dft", "energy_above_hull_meV_per_atom": 20, "magnetic_order": "none"}, "notes_on_the_results": {"notes": ["Without the coupling, neither edge is a threefold level that lies clear of the other bands, so no split-off energy is given.", "Spins at the valence edge: the band's two branches lie within 1 meV of each other. Near the zone-boundary point k = (1, 0, −0.5) they part by 2αk, with a linear coefficient α of 0.26 eV Å along [0 0 1], 0.10 along [0 1 0], and next to nothing at right angles to both. The spins mix Rashba's pattern with Dresselhaus's. Their component along any one axis makes up at most 87% of their squared length, with each direction of k weighted by its splitting squared. Rashba's pattern makes up 84% of the spins' squared length, with the same weights.", "Spins at the conduction edge: the band's two branches lie within 1 meV of each other. Near the zone-boundary point k = (1, 0, −0.5) they have no splitting that is linear in k, or one with a coefficient under 0.05 eV Å. The fit gives about 0.036, which is too small to be resolved here.", "The remaining notes are on the crystal's structure and ground state.", "The crystal's relaxation moved far from the starting structure.", "The crystal's strongest bonds, judged by their lengths, formed layers before its relaxation, and now form a three-dimensional network.", "At its size, the gap in r²SCAN+rVV10 is typically 20 to 40% too narrow, by our tests, and can be under half the real one."]}, "run_times": {"this_property": ["r²SCAN single point, 2 runs (5 atoms): 19 s (240 k-points) and 21 s (54 k-points) on 4 vCPUs (Intel Xeon).", "r²SCAN single point with band energies, 2 runs (5 atoms, 54 k-points): 10 s (bands at 5 k-points) and 45 s (bands at 90 k-points) on 4 vCPUs (Intel Xeon).", "r²SCAN+SOC single point with band energies (5 atoms, 54 k-points, with a search for the band edges over many further k-points): 51 s on 16 vCPUs (Intel Xeon).", "Together these used 20 vCPU-minutes."]}}